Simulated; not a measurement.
{"formula": "Y3Pt2Ga9", "space_group": "Immm", "property": "Seebeck coefficient against doping and temperature", "of": {"carriers": "holes"}, "method": {"name": "Boltzmann equation at a constant relaxation time, on r²SCAN's bands with spin–orbit coupling", "program": "The DFT code and BoltzTraP2 26.3.1", "known_error": "In our tests on six undoped semimetals at 300 K, it had the wrong sign in four, and missed the measured coefficients by 9 to 177 μV/K. In later tests with the DFT code on ScAs and WSi₂, whose bands overlap by over 1 eV, it had the right signs, and missed their small coefficients by up to 7 μV/K. Our only test on a doped crystal whose bands overlap by over 0.1 eV in r²SCAN was Cu₃SbSe₄, which is really a semiconductor, and there it missed measured coefficients by up to 340 μV/K."}, "notes": ["Each mass is that of one parabolic band with as many holes and the same conductivity or Seebeck coefficient. Those are of the holes alone, and count the undoped crystal's own among them. The Seebeck mass is null where no such band was found.", "The values without an axis are for grains of all orientations side by side.", "While one sign of carrier conducts, the coefficient depends on how the relaxation time changes with energy, and not on its length. The second set of values has scattering in proportion to the density of states, which in doped crystals missed measurements by more, nearly always falling short, and sometimes had the wrong sign. Among undoped semimetals it had the measured sign in CoSi, NbP, NbAs, TaAs and ScAs, but on r²SCAN's bands not in Fe₂VAl.", "Doping only moves the Fermi level in the static crystal's bands, which is crude at 10²¹ per cm³. Phonon drag and polarons are left out, and whether the crystal can be so doped or so heated isn't calculated."], "caution": "Some of these results are doubtful; see the notes after them.", "values": {"seebeck_coefficient_microvolt_per_K": null}, "structure": {"cell": {"a": 4.184, "b": 9.99, "c": 12.248}, "sites": [["Y", "2a", 0, 0, 0], ["Y", "4i", 0, 0, 0.3233], ["Pt", "4h", 0, 0.2287, 0.5], ["Ga", "2d", 0.5, 0, 0.5], ["Ga", "8l", 0, 0.2794, 0.1292], ["Ga", "8l", 0, 0.3748, 0.3312]], "relaxed_in": "r²SCAN", "starting_structure": "a calculated one from the Materials Project"}, "ground_state": {"method": "r²SCAN", "program": "dft", "energy_above_hull_meV_per_atom": 11, "magnetic_order": "none"}, "notes_on_the_results": {"notes": ["The interpolation misses further points by about 21 meV and puts a band edge 60 meV beyond every calculated level, which is more than our check allows. So the figures are only a guide, and aren't counted as this crystal's values.", "The undoped crystal's own electrons and holes change the coefficient by 10 μV/K or more up to 10²¹ per cm³ at 300 K, up to 10²¹ at 600 K and up to 10²¹ at 900 K, and the second set's often at heavier doping and lower temperature too. Those values, of which some even have their sign reversed, hang on the overlap, and on giving electrons and holes the same relaxation time.", "The bands have an overlap of 1.60 eV, against an overlap of 1.61 eV without spin–orbit coupling. A narrow gap or an overlap can change much with the method, and these results with it.", "Within 0.3 eV of their top, the valence bands have maxima at a point near k = (0, 0, 0.5) (2 valleys), at a point near k = (0.11, 0, 0.01) (2 valleys, 0.06 eV lower) and at a point near k = (0.01, 0.34, 0) (2 valleys, 0.29 eV lower). Here k is in the reciprocal axes of the conventional cell. Valleys with a barrier of under 15 meV between them count as one.", "BoltzTraP2 interpolated the bands from 709 k-points that symmetry leaves distinct, and misses further points in and around the overlap by about 21 meV.", "If the real crystal has a gap, even HSE06 may leave it too narrow or closed, since the structure was relaxed without one, which can move the bonds that set it.", "The undoped values hang on the overlap, and the coefficient above all on the assumption that electrons and holes have the same relaxation time.", "No doping that was calculated gives the coefficient the carriers' own sign, so they have no power factor."]}, "run_times": {"this_property": ["r²SCAN+SOC single point with band energies, 6 runs (14 atoms, 288 k-points): from 51 s (bands at 30 k-points) to 99 s (bands at 194 k-points) on 16 vCPUs (AMD EPYC), summing to 8.0 min.", "BoltzTraP2, band interpolation and Boltzmann transport (14 atoms, 15 bands, 709 irreducible k-points): 15 s on 4 vCPUs (AMD EPYC).", "BoltzTraP2, band interpolation and search for valleys (14 atoms, 15 bands, 709 irreducible k-points): 11 s on 4 vCPUs (AMD EPYC).", "Together these used 2.2 vCPU-hours."]}}